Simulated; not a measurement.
{"series": "Core levels after a step on bare Al(111): BL₃ dissociates at its bond to L", "what_changes": "the ligand L", "about": "These values are gathered from the members' own records, and the series may have further members that aren't given here. A pair of members is compared in the methods that have both. The methods disagree on it if two put it in opposite orders, each by more than any stated margin, and it's otherwise too close to tell if one is within that margin. Signs are counted likewise. A percentage is null where the mean size is within the margin. Agreement between methods doesn't show that they're right.", "quantities": [{"quantity": "B 1s binding energy from the Fermi level, in eV", "methods_and_checks": ["Plane-wave PAW DFT in VASP 6.6.1, as the difference of total energies with and without a core hole, corrected on a surface for the hole's periodic images. Each functional takes the same structure, which r²SCAN+rVV10 in our DFT code relaxed, mostly from a learned potential's proposal. Each element's binding energies are tied to one measured line, so the functionals' agreement on their size shows little, and it's their changes between members that test them. The runs have a frozen core, and on our test molecules r²SCAN's 2p shifts of Al, Si, P and S were on average 6 to 7% larger than all-electron PySCF's, by up to 0.6 eV, and some metals' were off by as large a share or more. A small shift whose initial- and final-state parts nearly cancel can be off by a larger one. A member with unlike atoms of an element gives the sort that its note names. Unless the quantity names an element, that atom can be of another element from one member to the next, as the one that binds comes first. Outside metals each face has its own zero, its vacuum level, so a change of binding energy between faces includes that of their potentials, and spectra wouldn't show it as it stands. Members can differ in their site and coverage, and their own records have the known errors."], "members": [{"member": "Cl", "note": "1s of B in BCl2, bonded to 2 Cl, and to 2 Al of the surface; its sort is unchecked against measurements", "r²SCAN": 189.5, "RPBE": 189.89, "PBEsol": 189.94}, {"member": "H (monomer)", "note": "1s of B in BH2, bonded to 2 H, and to 3 Al of the surface; its sort is unchecked against measurements", "r²SCAN": 187.35, "RPBE": 187.81, "PBEsol": 187.81}], "agreement": {"margin": 0.1, "all methods": {"on_each_member's_sign": {"agree": 2, "disagree": 0}, "on_each_pair's_order": {"agree": 1, "disagree": 0}}, "RPBE against r²SCAN": {"on_each_member's_sign": {"agree": 2, "disagree": 0}, "on_each_pair's_order": {"agree": 1, "disagree": 0}, "mean_difference": 0.425, "mean_absolute_difference_as_percent_of_the_mean_size": 0.2, "mean_absolute_difference_in_changes_between_members_as_percent_of_their_mean_size": 3.3}, "PBEsol against r²SCAN": {"on_each_member's_sign": {"agree": 2, "disagree": 0}, "on_each_pair's_order": {"agree": 1, "disagree": 0}, "mean_difference": 0.45, "mean_absolute_difference_as_percent_of_the_mean_size": 0.2, "mean_absolute_difference_in_changes_between_members_as_percent_of_their_mean_size": 0.9}}}, {"quantity": "shift from the substrate's own line, of a surface atom that the species has changed, in eV", "methods_and_checks": ["Plane-wave PAW DFT in VASP 6.6.1, as the difference of total energies with and without a core hole, corrected on a surface for the hole's periodic images. Each functional takes the same structure, which r²SCAN+rVV10 in our DFT code relaxed, mostly from a learned potential's proposal. Each element's binding energies are tied to one measured line, so the functionals' agreement on their size shows little, and it's their changes between members that test them. The runs have a frozen core, and on our test molecules r²SCAN's 2p shifts of Al, Si, P and S were on average 6 to 7% larger than all-electron PySCF's, by up to 0.6 eV, and some metals' were off by as large a share or more. A small shift whose initial- and final-state parts nearly cancel can be off by a larger one. A member with unlike atoms of an element gives the sort that its note names. Unless the quantity names an element, that atom can be of another element from one member to the next, as the one that binds comes first. Outside metals each face has its own zero, its vacuum level, so a change of binding energy between faces includes that of their potentials, and spectra wouldn't show it as it stands. Members can differ in their site and coverage, and their own records have the known errors."], "members": [{"member": "Cl", "note": "2p3/2 of surface Al bonded to 6 Al, and to Cl of the species; its sort is unchecked against measurements", "r²SCAN": 0.38, "RPBE": 0.4, "PBEsol": 0.4}, {"member": "H (monomer)", "note": "2p3/2 of surface Al bonded to 9 Al, and to B of the species; the mean of 1 at -0.20 and 2 at 0.21 in r²SCAN; its sort is unchecked against measurements", "r²SCAN": 0.07, "RPBE": 0.1, "PBEsol": 0.11}], "agreement": {"margin": 0.1, "all methods": {"on_each_member's_sign": {"agree": 1, "disagree": 0, "too_close_to_tell": 1}, "on_each_pair's_order": {"agree": 1, "disagree": 0}}, "RPBE against r²SCAN": {"on_each_member's_sign": {"agree": 1, "disagree": 0, "too_close_to_tell": 1}, "on_each_pair's_order": {"agree": 1, "disagree": 0}, "mean_difference": 0.025, "mean_absolute_difference_as_percent_of_the_mean_size": 11.1, "mean_absolute_difference_in_changes_between_members_as_percent_of_their_mean_size": 3.2}, "PBEsol against r²SCAN": {"on_each_member's_sign": {"agree": 1, "disagree": 0, "too_close_to_tell": 1}, "on_each_pair's_order": {"agree": 1, "disagree": 0}, "mean_difference": 0.03, "mean_absolute_difference_as_percent_of_the_mean_size": 13.3, "mean_absolute_difference_in_changes_between_members_as_percent_of_their_mean_size": 6.5}}}]}